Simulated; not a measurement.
{"material": "amorphous Ge₂₁As₁₈Te₄₇Se₁₄", "nominal_atomic_percent": {"As": 18.0, "Ge": 21.0, "Se": 14.0, "Te": 47.0}, "how_its_cells_were_made": "A learned potential (a NEP) cooled 6 melts of about 100 atoms (starting temperature 1200 K) at 0.7 K/ps, under 0.3 GPa, and another, PET-MAD, annealed them. VASP, in r²SCAN+rVV10 without spin, then relaxed each glass's atoms and volume at 0 K. The melts were cooled under a load, which was chosen to bring six trial glasses near their measured densities. So fast a quench leaves more disorder than a real glass has, and the composition may really crystallise or unmix.", "cell": "Number 5 of 6. One cell's values scatter about the glass's.", "atoms_in_the_cell": {"As": 18, "Ge": 21, "Se": 14, "Te": 47}, "structure": {"method": "A learned potential's quench, last relaxed in r²SCAN+rVV10 by our DFT code.", "cubic_cell_side_angstrom": 14.75, "positions_angstrom": {"As": [[7.11, 7.5, 1.53], [6.77, 1.71, 7.68], [8.94, 7.35, 13.11], [11.53, 11.23, 10.96], [0.46, 14.63, 2.83], [1.64, 2.81, 5.05], [9.43, 14.33, 1.45], [2.02, 12.72, 2.53], [6.78, 10.42, 7.48], [6.54, 9.09, 14.44], [0.96, 11.86, 0.51], [13.14, 6.38, 4.52], [4.15, 0.81, 2.27], [14.01, 7.53, 0.54], [11.41, 0.73, 2.36], [9.47, 8.05, 2.17], [8.04, 5.76, 0.03], [8.73, 10.0, 8.99]], "Ge": [[2.32, 12.41, 11.86], [5.79, 13.35, 12.82], [10.21, 8.81, 14.69], [14.37, 3.64, 9.66], [2.86, 9.45, 7.44], [3.26, 10.23, 4.55], [4.95, 10.55, 0.96], [14.54, 4.5, 2.18], [9.47, 12.98, 8.51], [12.92, 13.66, 3.14], [10.16, 11.93, 1.72], [3.95, 0.35, 10.12], [11.52, 1.79, 11.74], [2.57, 5.7, 0.21], [7.09, 6.6, 7.68], [14.01, 8.43, 6.9], [3.15, 2.51, 9.25], [11.44, 1.52, 9.24], [12.92, 0.45, 6.27], [2.99, 2.88, 2.98], [7.71, 2.88, 2.0]], "Se": [[5.74, 1.87, 0.86], [12.51, 9.06, 14.08], [2.95, 8.08, 5.52], [1.13, 10.87, 3.77], [9.54, 11.09, 14.32], [0.61, 9.87, 8.15], [12.49, 12.97, 5.34], [5.31, 10.37, 3.33], [3.72, 11.5, 6.53], [14.55, 6.14, 6.61], [12.56, 11.8, 1.73], [4.68, 0.73, 12.39], [0.95, 2.08, 8.41], [1.98, 13.78, 9.96]], "Te": [[4.67, 11.37, 11.57], [13.79, 3.16, 4.31], [11.14, 14.4, 13.26], [5.59, 14.59, 4.27], [1.34, 6.54, 2.61], [12.16, 3.86, 8.32], [4.52, 2.98, 7.04], [12.27, 8.65, 10.88], [6.66, 4.08, 4.16], [10.0, 3.32, 13.31], [10.69, 3.42, 3.81], [8.05, 7.63, 9.88], [7.25, 8.42, 5.83], [9.96, 0.6, 7.32], [4.3, 5.14, 3.16], [7.55, 2.11, 12.66], [1.44, 3.01, 0.75], [9.12, 10.29, 3.48], [12.16, 11.84, 8.41], [12.87, 9.02, 4.64], [4.64, 7.62, 13.38], [13.95, 2.71, 12.09], [12.41, 5.47, 1.05], [1.2, 0.21, 5.34], [11.69, 8.57, 8.12], [10.62, 5.95, 4.96], [13.4, 14.42, 8.93], [2.79, 4.23, 11.23], [6.07, 5.18, 13.14], [13.45, 12.34, 12.3], [5.79, 13.01, 0.65], [1.8, 13.93, 13.89], [2.6, 9.82, 0.14], [0.65, 6.68, 13.25], [1.1, 5.79, 9.67], [7.87, 10.66, 11.36], [0.69, 10.41, 11.79], [13.0, 0.89, 0.24], [10.66, 5.76, 11.93], [8.18, 0.67, 3.69], [8.19, 13.46, 11.69], [8.66, 4.57, 7.31], [8.15, 12.34, 6.26], [4.18, 8.47, 9.46], [7.76, 3.21, 9.64], [5.76, 14.18, 8.54], [4.6, 6.0, 8.24]]}}, "density": {"method": "The volume that VASP's r²SCAN+rVV10 gave after the learned potential's quench.", "known_error": "It was about 4% under the measured density in 32 chalcogenide glasses and films.", "g_per_cm3": 5.16}, "thermal_conductivity": {"method": "Calculated by the harmonic theory of Allen and Feldman, in r²SCAN+rVV10 without spin, by our plane-wave PAW DFT code. That relaxed the cell's atoms again at its volume, to 0.003 eV/Å, and found its force constants by perturbation theory, at 300 eV and Γ. They were interpolated to 4×4×4 wavevectors. The long-ranged forces of the Born charges are left out in this cell, where the filled and empty levels at that k-point, which may be a defect's, lie within 0.5 eV, and the levels there are smeared by 0.05 eV. A mode's diffusivity sums its couplings to the others by the heat flux, and we gave that sum's delta function a Gaussian's standard deviation of 0.32 meV, which is four spacings of the lower half of the modes. The modes have Bose–Einstein statistics, and the structure is frozen at every temperature. Anharmonicity, the long free paths of sound waves, any electrons' heat and a film's interfaces are left out.", "known_error": "It usually reads low, and it failed its check on changes. For about 35 chalcogenide glasses and films at room temperature, it gave a median of about 0.75 of the measured value, and 0.6 to 1.15 for eight in ten. Most bulk selenides read about 0.7, as did Ge₂Sb₂Te₅, the best-measured film, while one laboratory's films and two Te-rich glasses mostly read high. It followed the changes among bulk Ge–Ga–Se glasses, but among like tellurides it did worse than assuming none. Other temperatures are unchecked, and many such glasses soften or crystallise below 600 K.", "at_300_k_w_per_m_k": 0.131, "along_x_y_and_z_at_300_k_w_per_m_k": [0.139, 0.129, 0.125], "by_temperature_w_per_m_k": {"100 K": 0.123, "150 K": 0.128, "200 K": 0.13, "250 K": 0.131, "300 K": 0.131, "400 K": 0.131, "500 K": 0.132, "600 K": 0.132}}, "run_times": ["r²SCAN+rVV10 relaxation, perturbation theory and Allen–Feldman sums in our DFT code (100 atoms): 1,157 s on 16 vCPUs (AMD EPYC)."]}